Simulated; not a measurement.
{"formula": "TiMo5Si2", "space_group": "P-4m2", "property": "optical response and colour of a metal", "method": {"name": "r²SCAN", "program": "dft", "known_error": "In our tests on 21 metals, its reflectance near 633 nm missed the measured one by 4 percentage points in the median, but by 19 to 28 in copper, TiN and AuAl₂, and in an earlier test by 38 in VN."}, "notes": ["The spectrum is that of independent particles, without local fields or spin–orbit coupling. The free electrons' damping isn't calculated, but taken as 0.1 eV. The transitions between bands are smeared by 0.1 eV, and their lifetimes, which would smooth peaks and dips, are left out.", "A reflectance is a flat surface's at normal incidence, and the colour is that of its mirror reflection in daylight. They and ε are means over polarisations. The film is free-standing and has that mean ε, and the sunlight is AM1.5G. The sphere is far smaller than the wavelength, and a value for a range is a mean over photon energy.", "The lowest plasmon is taken as the first energy at which ε₁ rises through zero with an ε₂ under 2, or under 5 if that zero is sharp. The strongest peak of energy loss can lie far higher. Over 8 eV ε₁ often grazes zero, so the plasmon can be many eV wide, and another zero could have counted. Its energy hasn't been tested against measurement."], "structure": {"cell": {"a": 4.909, "c": 4.836}, "sites": [["Ti", "1a", 0, 0, 0], ["Mo", "1d", 0, 0, 0.5], ["Mo", "4k", 0.2506, 0.5, 0.2516], ["Si", "2g", 0, 0.5, 0.7542]], "relaxed_in": "r²SCAN", "starting_structure": "a guess, made by putting other elements into another crystal's structure, and relaxing or resizing it with learned potentials"}, "values": {"unscreened_plasma_energy_of_free_electrons_eV": 4.48, "least_unscreened_plasma_energy_over_polarisations_eV": 4.01, "polarisation_of_plasmon_and_onset": "across c", "lowest_plasmon_eV": 21.67, "interband_onset_eV": null, "reflectance_percent": {"450 nm": 57, "550 nm": 61, "633 nm": 59, "650 nm": 59}, "permittivity_at_633_nm": {"ε1": 9.3, "ε2": 35}, "interband_ε2": {"0.5 eV": 58, "0.75 eV": 51, "1 eV": 40, "1.25 eV": 40, "1.5 eV": 39, "2 eV": 35, "3 eV": 26, "5 eV": 12}, "colour_CIELAB": {"L*": 82, "a*": -2, "b*": 2, "C*": 3}, "sunlight_absorbed_by_an_opaque_piece_percent": 39, "daylight_through_a_10_nm_film_percent": 12, "width_of_hyperbolic_range_eV": 0.0, "absorption_of_a_small_sphere_in_water_um2_per_um3": {"400 to 700 nm": 8.4, "700 to 1350 nm": 3.3}, "mean_interband_ε2_from_800_to_2500_nm": 44}, "ground_state": {"method": "r²SCAN", "program": "dft", "energy_above_hull_meV_per_atom": 0, "magnetic_order": "none"}, "notes_on_the_results": {"notes": ["The free electrons' plasma energy is 4.48 eV (4.7 across c and 4.0 along c). The plasmon is given for light polarised across c, where the crystal conducts best. That polarisation's ε₁ first rises through zero at 0.82 eV, but with an ε₂ of 44 that is too damped to count as a plasmon. The lowest zero that is sharp, or has little loss, is the plasmon at 21.67 eV.", "For light polarised across c, the ε₂ of the transitions between bands is already over 1 at 0.3 eV, the lowest energy that is looked at, so no onset is given. A clear window, in which it stays under 1 just above the plasmon, is looked for only where the plasmon lies under 5 eV.", "At 633 nm, depending on the polarisation, it reflects 60% across c and 57% along c, a contrast of 3 points.", "The absorption of a small sphere of it in water has no strong, clear peak between 0.5 and 5 eV, but rises to 42 μm² per μm³ by 5 eV. The sphere's plasmon needs ε₁ near −3.5 and a small ε₂.", "From 2.30 eV to 2.78 eV, ε₁ is negative for one polarisation and positive for another, and that is the widest of several such stretches. But to count as hyperbolic it has to be larger in size than ε₂ in both, and no such range is 0.05 eV wide. Within that stretch it comes nearest at 2.60 eV, where ε is −1.4 + 27i across c and 3.4 + 30i along c."]}, "run_times": {"this_property": ["r²SCAN single point with independent-particle optics (8 atoms, 490 k-points, 245-point k-mesh for the optics, 115 bands, k·p interpolation between the k-points): 63 s on 4 vCPUs (AMD EPYC)."]}}